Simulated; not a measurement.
{"formula": "Zr5Al", "space_group": "P-62m", "property": "electric field gradients and quadrupole couplings", "method": {"name": "r²SCAN", "program": "dft", "known_error": "In our tests on 74 crystals, 83 quadrupole couplings of various elements lay typically 10% from the measured ones, and within 25% four times in five, though small ones can be far off."}, "notes": ["The gradients are for atoms at rest. Vzz is the tensor's principal value of largest size. A coupling is the size of eQVzz/h, for the isotope's tabulated quadrupole moment Q (Stone, IAEA, INDC(NDS)-0833, 2021). A site's number counts its element's sites in the structure's order."], "caution": "Some of these results are doubtful; see the notes after them.", "structure": {"cell": {"a": 5.494, "c": 5.075}, "sites": [["Zr", "2c", "1/3", "2/3", 0], ["Zr", "3g", 0.3168, 0, 0.5], ["Al", "1a", 0, 0, 0]], "relaxed_in": "r²SCAN", "starting_structure": "a calculated one from the Open Quantum Materials Database"}, "values": {"sites": {"Zr1": {"Vzz_1e21_V_per_m2": 4.6, "asymmetry": 0.0, "isotope": "91Zr", "quadrupole_coupling_size_MHz": 19.6, "highest_NQR_line_MHz": 5.88}, "Zr2": {"Vzz_1e21_V_per_m2": -2.6, "asymmetry": 0.0, "isotope": "91Zr", "quadrupole_coupling_size_MHz": 11.1, "highest_NQR_line_MHz": 3.32}, "Al": {"Vzz_1e21_V_per_m2": -0.54, "asymmetry": 0.0, "Vzz_axis": "along c", "isotope": "27Al", "quadrupole_coupling_size_MHz": 1.9, "highest_NQR_line_MHz": 0.571}}}, "ground_state": {"method": "r²SCAN", "program": "dft", "energy_above_hull_meV_per_atom": 67, "magnetic_order": "none"}, "notes_on_the_results": {"notes": ["By Löwdin's projections, Al's p orbital along the axis of Vzz holds 0.86 electrons, and the two across it 0.84 each on average. These counts move charge from anions to cations, so they compare only between sites with like neighbours, and to about 0.03 electron. In our tests an imbalance of under 0.2 electron followed the gradient poorly.", "At Zr1 and Zr2, a coarser mesh of k-points may change the gradient by up to a quarter, or by 0.04 × 10²¹ V/m² where it is small.", "The remaining notes are on the crystal's structure and ground state.", "Another structure of this formula, one from Alexandria in space group Cmmm, lies 31 meV per atom below the crystal."]}, "run_times": {"this_property": ["r²SCAN single point with electric field gradients, 2 runs (6 atoms): 33 s (1,872 k-points) and 53 s (3,600 k-points) on 4 vCPUs (Intel Xeon).", "r²SCAN single point (6 atoms, 810 k-points): 26 s on 4 vCPUs (Intel Xeon).", "Together these used 7.5 vCPU-minutes."]}}